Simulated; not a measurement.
{"fragment": "AlH(CH3)2", "formula": "AlC2H7", "face": "Al₃Sc(111)", "about": "Part of a network of reactions for the thermal atomic layer deposition of Al3Sc on itself. The slab was cut from the crystal at rev-vdW-DF2's lattice (a = 4.094 Å), and is 7.3 Å thick, with its lowest 50% of atoms held and Al and Sc outermost. In rev-vdW-DF2 it had the lowest surface energy of 9 endings of 5 low-index faces that aren't polar, each in its smallest cell, at chemical potentials midway between those of the film's equilibria with its two neighbouring solids. In rev-vdW-DF2's tests of this slab with Cl, CO and an adatom, a finer k-mesh than the energies' moved an energy of adsorption by up to 0.03 eV (2.3%), a wider cell (where the site was the same) by 0.04 eV (2.8%), and more held layers by 0.11 eV (7.6%), where the percentages are of those energies' mean size.", "method": "Plane-wave PAW DFT. rev-vdW-DF2 made the structures and vibrations, from starts that learned potentials proposed, and r²SCAN+rVV10, optB88-vdW and RPBE are single points on those structures. optB88-vdW is close kin to rev-vdW-DF2, so their agreement shows little, and RPBE has no dispersion, so it binds large fragments too weakly. A star marks what is adsorbed. Each fragment is alone in its cell on a clean face, where a film that grows is crowded and rough. Energies are electronic, with no zero-point energy unless they say so. The slab is Al48Sc16, with its lowest 32 atoms held, in a cell of 1.16 nm² by 25 Å, with a dipole correction. Its k-mesh is 2×2 shifted for structures and 3×3 shifted for energies, which are extrapolated from a Gaussian smearing of 0.2 eV. Each energy had a search for lower electronic states. rev-vdW-DF2's also tested for a magnet, and the other methods have spin only where it found one. Free molecules and solids were relaxed in rev-vdW-DF2 too, in cells and meshes of their own, and each method has one cutoff for them and the slab. Atoms count as bonded within 1.22 times the sum of their covalent radii plus 0.1 Å, and hollows of different stacking aren't told apart. Wavenumbers are with the slab held still, so by the reduced mass the stretch of a bond to one of its atoms is too low, by up to about half where that atom is much the lighter.", "search": "The learned potential PET-MAD relaxed 112 starts, which were made by bringing the free molecule down onto the face, and as that could put its centre on the slab, 48 more that were docked. It then tried 64 changes to the lowest. Another learned potential relaxed 144 more starts. DFT relaxed 6 of the proposed structures. Its state came from none of those searches' starts, but from a second search or a saddle's descent.", "known_errors": ["Against 9 binding energies of H, O and small molecules on Ru, Rh and Ir, derived from measurements, the mean absolute error was 0.33 eV (29% of the mean size) in rev-vdW-DF2, 0.49 (43%) in r²SCAN+rVV10, 0.33 (29%) in optB88-vdW and 0.29 (25%) in RPBE. In rev-vdW-DF2, all of them were too strong. RPBE's error is mostly that of NH₃ and two alkanes, which it binds too weakly or not at all. In rev-vdW-DF2, 7 differences between them of over 0.2 eV (0.61 on average) were 25% off, and 100% had the right sign. So rev-vdW-DF2 missed our pass mark (0.2 eV and 25%, with differences under 50% off and 85% right in sign). Trends between faces are barely tested. No measured case had a halogen, a precursor or a large ligand, or was on Mo or a compound.", "In all 26 whole reactions that were checked against tabulated enthalpies (of metal halides, carbonyls and RuO₄), all four methods put the way from the gaseous precursor to the film too far uphill, by a mean 1.6 to 1.9 eV a molecule (47% to 57% of the mean size). Their spread doesn't show this error, and how it's shared among the steps is unknown.", "A random 75 early fragments were searched again, about three times as hard and from another seed. In rev-vdW-DF2 that found a state over 0.1 eV lower (3% of a mean formation energy) in 6 of them, by at most 0.8 eV. The larger ones among them had had about 50 to 65 starts on PET-MAD, where later ones have 112."], "first_starts_that_became_something_else_on_PET-MAD": {"Al(CH3)2* + H*": 1}, "adsorption_energy_eV": {"reaction": "AlH(CH3)2(g) → AlH(CH3)2*", "rev-vdW-DF2": -1.62, "r²SCAN+rVV10": -1.81, "optB88-vdW": -1.59, "RPBE": -0.89, "range": "0.92 eV, 62% of their mean size (0.22 eV without RPBE)", "signs": "agree"}, "formation_energy_eV": {"reaction": "Al(solid) + 2 CH4(g) → AlH(CH3)2* + 0.5 H2(g)", "rev-vdW-DF2": 0.17, "r²SCAN+rVV10": 0.15, "optB88-vdW": 0.02, "RPBE": 0.93, "range": "0.91 eV, 287% of their mean size (0.15 eV without RPBE)", "signs": "too near zero to tell"}, "desorption": {"about": "Whole, by detailed balance with an ideal gas, assuming that every collision sticks with no barrier, on 15 sites a nm². It may react sooner. The adsorbate's atoms vibrate harmonically on a rigid slab, with imaginary modes and those under 50 cm⁻¹ raised to that, which understates the entropy of what is loosely bound.", "°C": [200, 300, 400], "rev-vdW-DF2_zero_point_change_on_adsorbing_eV": 0.02, "free_energy_of_adsorption_at_10_Pa_eV": {"rev-vdW-DF2": [-0.31, -0.04, 0.22], "r²SCAN+rVV10": [-0.49, -0.22, 0.04], "optB88-vdW": [-0.28, -0.01, 0.25], "RPBE": [0.43, 0.69, 0.96]}, "log10_rate_constant_per_s": {"rev-vdW-DF2": [0.7, 3.6, 5.6], "r²SCAN+rVV10": [-1.2, 2.0, 4.2], "optB88-vdW": [1.1, 3.9, 5.8], "RPBE": [8.6, 10.1, 11.1], "range": [9.8, 8.1, 6.9], "range_without_RPBE": [2.3, 1.9, 1.6]}}, "in_rev-vdW-DF2": {"bonded": "Al to 2 Al and 1 Sc; C to 1 Sc; H to 1 Al and 1 Sc", "bonds_to_the_slab_Å": {"Al1–Al(s)": [2.68, 2.94], "Al1–Sc(s)": [2.8], "C6–Sc(s)": [2.8], "H10–Al(s)": [1.84], "H10–Sc(s)": [2.07]}, "own_bonds_Å": {"Al1–C2": 1.96, "Al1–C6": 2.0, "Al1–H10": 1.98}, "bader_charge_e": -0.69, "bader_charges_e": {"Al1": 1.68, "C2": -0.72, "C6": -0.75}, "work_function_eV": {"clean": 4.43, "with_it": 4.2}, "d_band_centre_of_the_bonded_atoms_when_clean_eV": 1.95, "largest_move_of_a_slab_atom_Å": 0.17, "wavenumbers_cm-1": "48 85 86 92 127 156 162 207 233 439 534 575 601 633 655 706 958 1104 1170 1209 1352 1390 1395 1400 2826 2926 2939 2993 2998 3019", "poses_and_their_eV_above_it_on_the_structures_mesh": [["Al to 2 Al and 1 Sc; C to 1 Sc; H to 1 Al and 1 Sc", 0.0], ["Al to 2 Al and 1 Sc; H to 1 Sc", 0.08], ["Al to 2 Al and 1 Sc; C to 1 Sc; H to 1 Sc; H to 1 Al", 0.1], ["Al to 2 Al and 1 Sc; C to 1 Sc; H to 1 Sc; H to 1 Al", 0.14]], "structure_Å": "Al1 0.00 0.00 2.15; C2 1.35 -0.29 3.55; H3 2.24 -0.81 3.17; H4 0.92 -0.90 4.36; H5 1.66 0.67 3.98; C6 -1.71 0.86 2.75; H7 -2.26 0.09 3.31; H8 -1.41 1.66 3.45; H9 -2.47 1.33 2.09; H10 0.26 1.61 1.03; Sc(s) -1.42 1.04 -0.03; Al(s) 1.53 1.00 -0.15; Al(s) -0.03 -1.55 -0.04"}, "doubts": ["Some of these results are doubtful; see the notes after them."], "notes_on_the_results": {"doubts": ["In DFT 1 of its 6 starts didn't stay whole, and the lowest of those became Al(CH3)2* + H*, so this minimum may be a high and short-lived one, whose energy is no guide to how strongly the face binds it."]}, "run_times": ["a search for a fragment's poses with the learned potential PET-MAD (74 atoms): 1,032 s on 16 vCPUs (AMD EPYC).", "relaxations with a learned potential, and not DFT (74 atoms): 32 s on one shared H100.", "rev-vdW-DF2 relaxation of a slab, 7 runs (64 to 74 atoms): 17 to 251 s each on 16 vCPUs (AMD EPYC).", "rev-vdW-DF2 single point on a slab, with a search for lower electronic states, 4 runs (64 to 74 atoms): 14 to 194 s each on 16 vCPUs (AMD EPYC).", "r²SCAN+rVV10 single point on a slab, with a search for lower electronic states, 2 runs (64 to 74 atoms): 59 to 108 s each on 16 vCPUs (AMD EPYC).", "optB88-vdW single point on a slab, with a search for lower electronic states, 2 runs (64 to 74 atoms): 23 to 46 s each on 16 vCPUs (AMD EPYC).", "RPBE single point on a slab, with a search for lower electronic states, 2 runs (64 to 74 atoms): 12 to 38 s each on 16 vCPUs (AMD EPYC).", "rev-vdW-DF2 force constants of an adsorbate by finite differences in the DFT code, 2 runs (74 atoms): 341 to 412 s each on 16 vCPUs (AMD EPYC)."]}